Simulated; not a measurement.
{"formula": "NbMnAl", "space_group": "Imma", "property": "plasma frequency and Fermi velocity", "method": {"name": "r²SCAN", "program": "The DFT code and BoltzTraP2 26.3.1", "known_error": "In our tests on 28 metals, its plasma frequencies missed the measured ones by 13% in the median and were mostly too high, most of all in the magnets Fe and FeSn, at 1.7 and 2.6 times the measured."}, "notes": ["BoltzTraP2 interpolated the bands from 200 irreducible k-points. The sums over the Fermi surface are at 300 K, without spin–orbit coupling. The plasma frequency is Drude's, unscreened. All electrons are taken to have one mean free path λ, which isn't calculated. Correlations that make electrons heavier are left out.", "These are the figures of the magnetic order that is given, and can change much with that order.", "The remaining notes are on the crystal's structure and ground state.", "r²SCAN can give a metal moments that are too large, or that the real one lacks, and can choose the wrong order.", "r²SCAN's large moments on Mn made several metals' volumes over 5% too large in our tests."], "structure": {"cell": {"a": 4.94, "b": 5.176, "c": 7.179}, "sites": [["Nb", "4e", 0, 0.25, 0.6313], ["Mn", "4c", 0.25, 0.25, 0.25], ["Al", "4a", 0, 0, 0]], "relaxed_in": "r²SCAN", "starting_structure": "a calculated one from the Alexandria database"}, "values": {"plasma_frequency_eV": 1.74, "rms_fermi_velocity_1e5_m_per_s": 2.31, "resistivity_times_mean_free_path_1e-16_ohm_m2": 41.7, "lowest_plasma_frequency_eV": 1.58, "highest_plasma_frequency_eV": 1.94, "resistivity_times_mean_free_path_along_best_axis_1e-16_ohm_m2": 32.7, "resistivity_times_mean_free_path_along_worst_axis_1e-16_ohm_m2": 53.7}, "ground_state": {"method": "r²SCAN", "program": "dft", "energy_above_hull_meV_per_atom": 0, "magnetic_order": "antiferromagnetic"}, "notes_on_the_results": {"notes": ["The plasma frequency is 1.94 eV along b, 1.68 along c and 1.58 along a, with a root mean square of 1.74. On their own k-mesh, these sums have 0.33 states per eV and atom at the Fermi level.", "The resistivity times λ is 32.7 × 10⁻¹⁶ Ω m² along b, 44.0 along c and 53.7 along a, with a harmonic mean of 41.7."]}, "run_times": {"this_property": ["r²SCAN single point with band energies, 3 runs (12 atoms, 480 k-points, spin-polarised): from 17 s (bands at 200 k-points) to 31 s (bands at 320 k-points) on 16 vCPUs (AMD EPYC), summing to 70 s.", "BoltzTraP2, band interpolation and Boltzmann transport, 2 runs (12 atoms, 16 bands): 5 s (84 irreducible k-points) and 5 s (200 irreducible k-points) on 4 vCPUs (AMD EPYC).", "Together these used 19 vCPU-minutes."]}}